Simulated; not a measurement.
{"formula": "Y4FeSb", "space_group": "C2/c", "property": "Bader charges", "method": {"name": "r²SCAN, with Bader's analysis of the density", "program": "our DFT code", "known_error": "In our tests on over 100 crystals, our DFT code's and VASP's mean charges of an element differed by 0.01 e in the median, and by about 0.3 e at most, in perchlorates, where our DFT code's match a calculation with all the electrons."}, "notes": ["A Bader charge is not an oxidation state: in a salt it's usually smaller, and in an alloy it also counts how the atoms share the space.", "Our own script averages the atoms' charges, and gives any maximum of the density on a bond between two like atoms of a non-metal or metalloid to those atoms.", "Electrons between the atoms, as in an electride, count as an atom's unless the density has a maximum there.", "The values leave out spin–orbit coupling.", "The remaining notes are on the crystal's structure and ground state.", "r²SCAN puts the magnetic metals Cr, Fe and Co too low in energy beside many of their compounds, so one that has been made can seem unstable, most of all where that element is among its competing phases.", "r²SCAN can give a metal moments that are too large, or that the real one lacks, and can choose the wrong order."], "values": {"mean_charges_e": {"Y": 1.12, "Fe": -2.3, "Sb": -2.17}, "mean_basin_volumes_Å3": {"Y": 22.6, "Fe": 30.7, "Sb": 44.5}}, "structure": {"cell": {"a": 8.991, "b": 13.46, "c": 6.124, "beta": 116.49}, "sites": [["Y", "8f", 0.1131, 0.1742, 0.0755], ["Y", "8f", 0.2181, 0.4295, 0.3257], ["Fe", "4e", 0, 0.9994, 0.25], ["Sb", "4e", 0, 0.6259, 0.25]], "relaxed_in": "r²SCAN", "starting_structure": "a calculated one from the Alexandria database"}, "ground_state": {"method": "r²SCAN", "program": "our DFT code", "energy_above_hull_meV_per_atom": 104, "magnetic_order": "antiferromagnetic"}, "run_times": {"this_property": ["Our DFT code, r²SCAN single point with Bader charges (24 atoms, 144 k-points, spin-polarised): 3.2 min on 16 vCPUs (AMD EPYC)."]}}